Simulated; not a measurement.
{"formula": "RbSbBrF3", "space_group": "P-1", "property": "Mössbauer parameters", "of": {"nucleus": "121Sb"}, "method": {"name": "r²SCAN", "program": "dft", "known_error": "In our tests its isomer shifts missed 16 measured ones by 0.5 mm/s on average, and its quadrupole couplings missed 83 measured ones of various elements, three of them Sb's, by 10% in the median."}, "notes": ["The parameters are for atoms at rest. Velocities are for the γ ray of 37.13 keV. The coupling is eQVzz, for the ground level's tabulated quadrupole moment Q of −543 mb (Stone, IAEA, INDC(NDS)-0833, 2021).", "The isomer shift is against InSb, from the density at the nucleus by a straight line that is fitted to the measured shifts of 16 sites. In our tests that line put InSb itself at +0.47 mm/s, and not at zero. How well it ranks similar crystals hasn't been tested.", "Spin–orbit coupling is left out, which can move the gradients at and beside Sb. In our tests it moved some heavy elements' by next to nothing, and Bi's in Bi₂Se₃ by over half.", "The remaining notes are on the crystal's structure and ground state.", "The gap of a halide in r²SCAN is typically 25 to 35% too narrow, by our tests."], "values": {"sites": {"Sb": {"isomer_shift_mm_per_s": -5.79, "quadrupole_coupling_mm_per_s": 13.51, "Vzz_1e21_V_per_m2": -30.8, "asymmetry": 0.26, "Vzz_axis": "at 41° to its shortest bond (to F)"}}}, "structure": {"cell": {"a": 4.494, "b": 7.7, "c": 8.97, "alpha": 110.45, "beta": 100.04, "gamma": 104.07}, "sites": [["Rb", "2i", 0.0148, 0.189, 0.3504], ["Sb", "2i", 0.314, 0.6608, 0.2078], ["Br", "2i", 0.437, 0.2675, 0.0714], ["F", "2i", 0.2209, 0.2584, 0.6988], ["F", "2i", 0.305, 0.6232, 0.415], ["F", "2i", 0.3962, 0.9446, 0.3189]], "relaxed_in": "r²SCAN", "starting_structure": "a measured one from the Crystallography Open Database"}, "ground_state": {"method": "r²SCAN", "program": "dft", "energy_above_hull_meV_per_atom": 0, "magnetic_order": "none"}, "notes_on_the_results": {"notes": ["By Löwdin's projections, Sb's valence shell holds 1.77 s and 1.66 p electrons, of which the p orbital along the axis of Vzz holds 0.68 electrons, and the two across it 0.49 each on average. These counts move charge from anions to cations, so they compare only between sites with like neighbours, and to about 0.03 electron. In our tests an imbalance of under 0.2 electron followed the gradient poorly. In a few test crystals an s electron was worth about −19 mm/s of shift, and a p electron +1."]}, "run_times": {"this_property": ["r²SCAN single point with electric field gradients (12 atoms, 168 k-points): 9 s on 16 vCPUs (AMD EPYC).", "r²SCAN single point (12 atoms, 168 k-points): 13 s on 16 vCPUs (AMD EPYC).", "Together these used 5.9 vCPU-minutes."]}}